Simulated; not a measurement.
{"material": "amorphous Lu₀.₈Si₀.₂O₁.₆ on GaN", "family": "amorphous insulators on GaN and silicon carbide", "design": {"channel": "GaN", "host": "Lu", "guest": "Si", "share": 0.2, "nitrogen": 0}, "what": "one periodic stack of amorphous Lu₀.₈Si₀.₂O₁.₆ and GaN(0001), with two interfaces", "formula": "Ga120Lu32H18N120O73Si8", "method": "Quenched from the melt with the learned potential PET-MAD, and partly relaxed in r²SCAN with the channel's inner planes held. The barriers use this stack's line-up, HSE06 edges for the channel, and dielectric-dependent PBE0 edges for the vibrating glass. The channel is two mirrored halves, whose backs are capped with hydrogen and face each other across a gap.", "check_against_measurements": {"summary": "Barriers for holes were compared with 18 photoemission values from three groups, mostly of simple oxides on GaN. A change of insulator within one group's values was 0.63 eV off, against 1.03 eV for predicting no change, but among the metal oxides alone it was hardly better than predicting no change. Barriers for electrons failed the same check (1.6 eV off, no better than no change), and oxynitrides, the interface's own dipole and the other properties are unchecked.", "properties": {"barrier for holes": {"bar": "missed, with an error in a change of 0.63 eV, where 0.5 was allowed and predicting no change gives 1.03", "least_change_taken_as_resolved": "0.65 eV"}}, "failed": {"barrier for electrons": "an error in a change of 1.63 eV, against a bar of 0.50 and 1.60 for predicting no change"}}, "known_limit": "Against 12 measured cases on GaN and SiC, ten of this method's conduction edges were within about 0.8 eV, as often high as low. MgO's was about 3 eV too low, and that of an oxide of Al and Ti 1.5 eV too high. So a change in the barrier for electrons between insulators was no better than predicting none.", "caveats": ["By our own rule, a cell is partly crystallised if its cations' strongest Bragg peak is over half a perfect crystal's. Glassy ones have 0.15 to 0.4 of it, and some lie between.", "The hybrid's gaps of these glasses can miss those of real films by about 2 eV either way. Silica's is 9.9 eV against a measured 8.9 (Afanas'ev and Stesmans, 2000), and MgO's barriers on GaN are 2.3 eV for holes and 0.1 for electrons, against a measured 1.2 and 2.8 (Supardan and colleagues, 2019)."], "quench_ps": 13.8, "partly_crystallised": false, "strongest_bragg_peak_of_the_cations": 0.261, "barriers_ev": {"electrons": 2.562, "holes": 0.375}, "r2scan_gap_at_one_k_point_ev": 1.588, "largest_force_left_ev_angstrom": 0.111, "structure_from_learned_potential": {"lattice_angstrom": [[9.567, 5.524, 0.0], [-9.567, 5.524, 0.0], [0.0, 0.0, 44.98]], "sites_fractional": [["Ga", 0.0035, 0.5031, 0.624], ["Ga", 0.1742, 0.8374, 0.6223], ["Ga", 0.0005, 0.9979, 0.6253], ["Ga", 0.1683, 0.3336, 0.6246], ["Ga", 0.3358, 0.6652, 0.6197], ["Ga", 0.3395, 0.1693, 0.6242], ["Ga", 0.5041, 0.501, 0.6242], ["Ga", 0.6719, 0.8371, 0.6236], ["Ga", 0.5057, 0.002, 0.6235], ["Ga", 0.6664, 0.3319, 0.6225], ["Ga", 0.8386, 0.6661, 0.6227], ["Ga", 0.836, 0.1681, 0.6238], ["N", 0.1681, 0.6676, 0.6088], ["N", 0.3408, 0.0049, 0.609], ["N", 0.1681, 0.1655, 0.6114], ["N", 0.3356, 0.4961, 0.6091], ["N", 0.505, 0.8347, 0.6091], ["N", 0.5014, 0.3346, 0.609], ["N", 0.6713, 0.67, 0.6099], ["N", 0.8378, 0.0018, 0.61], ["N", 0.6699, 0.1664, 0.6089], ["N", 0.8361, 0.499, 0.6093], ["N", 0.0041, 0.8356, 0.6094], ["N", 0.0036, 0.3356, 0.6099], ["Ga", 0.1659, 0.6665, 0.5654], ["Ga", 0.3347, 0.0012, 0.5658], ["Ga", 0.1668, 0.1663, 0.5668], ["Ga", 0.3336, 0.4983, 0.5657], ["Ga", 0.5014, 0.8343, 0.5656], ["Ga", 0.4999, 0.3334, 0.5659], ["Ga", 0.667, 0.667, 0.5662], ["Ga", 0.8342, 0.0003, 0.5662], ["Ga", 0.6671, 0.1665, 0.5658], ["Ga", 0.8338, 0.4998, 0.5658], ["Ga", 0.0004, 0.8341, 0.566], ["Ga", 0.0006, 0.3337, 0.5663], ["N", 0.0, 0.5, 0.5518], ["N", 0.1667, 0.8333, 0.5518], ["N", 0.0, 0.0, 0.5518], ["N", 0.1667, 0.3333, 0.5518], ["N", 0.3333, 0.6667, 0.5518], ["N", 0.3333, 0.1667, 0.5518], ["N", 0.5, 0.5, 0.5518], ["N", 0.6667, 0.8333, 0.5518], ["N", 0.5, 0.0, 0.5518], ["N", 0.6667, 0.3333, 0.5518], ["N", 0.8333, 0.6667, 0.5518], ["N", 0.8333, 0.1667, 0.5518], ["Ga", 0.0, 0.5, 0.5083], ["Ga", 0.1667, 0.8333, 0.5083], ["Ga", 0.0, 0.0, 0.5083], ["Ga", 0.1667, 0.3333, 0.5083], ["Ga", 0.3333, 0.6667, 0.5083], ["Ga", 0.3333, 0.1667, 0.5083], ["Ga", 0.5, 0.5, 0.5083], ["Ga", 0.6667, 0.8333, 0.5083], ["Ga", 0.5, 0.0, 0.5083], ["Ga", 0.6667, 0.3333, 0.5083], ["Ga", 0.8333, 0.6667, 0.5083], ["Ga", 0.8333, 0.1667, 0.5083], ["N", 0.1667, 0.6667, 0.4941], ["N", 0.3333, 1.0, 0.4941], ["N", 0.1667, 0.1667, 0.4941], ["N", 0.3333, 0.5, 0.4941], ["N", 0.5, 0.8333, 0.4941], ["N", 0.5, 0.3333, 0.4941], ["N", 0.6667, 0.6667, 0.4941], ["N", 0.8333, 1.0, 0.4941], ["N", 0.6667, 0.1667, 0.4941], ["N", 0.8333, 0.5, 0.4941], ["N", 0.0, 0.8333, 0.4941], ["N", 1.0, 0.3333, 0.4941], ["Ga", 0.1667, 0.6667, 0.4506], ["Ga", 0.3333, 1.0, 0.4506], ["Ga", 0.1667, 0.1667, 0.4506], ["Ga", 0.3333, 0.5, 0.4506], ["Ga", 0.5, 0.8333, 0.4506], ["Ga", 0.5, 0.3333, 0.4506], ["Ga", 0.6667, 0.6667, 0.4506], ["Ga", 0.8333, 1.0, 0.4506], ["Ga", 0.6667, 0.1667, 0.4506], ["Ga", 0.8333, 0.5, 0.4506], ["Ga", 0.0, 0.8333, 0.4506], ["Ga", 1.0, 0.3333, 0.4506], ["N", 0.0, 0.5, 0.4363], ["N", 0.1667, 0.8333, 0.4363], ["N", 0.0, 0.0, 0.4363], ["N", 0.1667, 0.3333, 0.4363], ["N", 0.3333, 0.6667, 0.4363], ["N", 0.3333, 0.1667, 0.4363], ["N", 0.5, 0.5, 0.4363], ["N", 0.6667, 0.8333, 0.4363], ["N", 0.5, 0.0, 0.4363], ["N", 0.6667, 0.3333, 0.4363], ["N", 0.8333, 0.6667, 0.4363], ["N", 0.8333, 0.1667, 0.4363], ["Ga", 0.0, 0.5, 0.3928], ["Ga", 0.1667, 0.8333, 0.3928], ["Ga", 0.0, 0.0, 0.3928], ["Ga", 0.1667, 0.3333, 0.3928], ["Ga", 0.3333, 0.6667, 0.3928], ["Ga", 0.3333, 0.1667, 0.3928], ["Ga", 0.5, 0.5, 0.3928], ["Ga", 0.6667, 0.8333, 0.3928], ["Ga", 0.5, 0.0, 0.3928], ["Ga", 0.6667, 0.3333, 0.3928], ["Ga", 0.8333, 0.6667, 0.3928], ["Ga", 0.8333, 0.1667, 0.3928], ["N", 0.1667, 0.6667, 0.3786], ["N", 0.3333, 1.0, 0.3786], ["N", 0.1667, 0.1667, 0.3786], ["N", 0.3333, 0.5, 0.3786], ["N", 0.5, 0.8333, 0.3786], ["N", 0.5, 0.3333, 0.3786], ["N", 0.6667, 0.6667, 0.3786], ["N", 0.8333, 1.0, 0.3786], ["N", 0.6667, 0.1667, 0.3786], ["N", 0.8333, 0.5, 0.3786], ["N", 0.0, 0.8333, 0.3786], ["N", 1.0, 0.3333, 0.3786], ["H", 0.3333, 1.0, 0.3559], ["H", 0.1667, 0.1667, 0.3559], ["H", 0.3333, 0.5, 0.3559], ["H", 0.5, 0.8333, 0.3559], ["H", 0.6667, 0.6667, 0.3559], ["H", 0.6667, 0.1667, 0.3559], ["H", 0.8333, 0.5, 0.3559], ["H", 0.0, 0.8333, 0.3559], ["H", 1.0, 0.3333, 0.3559], ["Ga", 0.9955, 0.5009, 0.9985], ["Ga", 0.1656, 0.8351, 0.0], ["Ga", 0.9987, 0.9992, 0.0074], ["Ga", 0.1577, 0.3308, 0.9992], ["Ga", 0.3291, 0.6638, 0.0077], ["Ga", 0.331, 0.1674, 0.0033], ["Ga", 0.4975, 0.4985, 0.9988], ["Ga", 0.6629, 0.8303, 0.0004], ["Ga", 0.4917, 0.9993, 0.0038], ["Ga", 0.6695, 0.335, 0.9999], ["Ga", 0.8243, 0.6622, 0.9978], ["Ga", 0.8275, 0.1623, 0.9985], ["N", 0.1647, 0.6693, 0.0147], ["N", 0.3252, 0.9984, 0.0169], ["N", 0.1631, 0.1681, 0.0155], ["N", 0.3278, 0.4957, 0.0144], ["N", 0.4971, 0.8323, 0.0147], ["N", 0.5, 0.334, 0.0143], ["N", 0.6619, 0.6652, 0.0142], ["N", 0.8303, 0.9977, 0.0144], ["N", 0.6637, 0.1618, 0.0149], ["N", 0.8342, 0.5048, 0.0146], ["N", 0.9958, 0.8297, 0.0134], ["N", 0.9912, 0.3311, 0.0132], ["Ga", 0.1646, 0.6667, 0.0586], ["Ga", 0.3319, 0.9995, 0.0592], ["Ga", 0.1675, 0.1683, 0.0591], ["Ga", 0.3332, 0.4977, 0.0584], ["Ga", 0.5011, 0.8343, 0.059], ["Ga", 0.5015, 0.3342, 0.0577], ["Ga", 0.6665, 0.6659, 0.0574], ["Ga", 0.8317, 0.0004, 0.0586], ["Ga", 0.6674, 0.1673, 0.0579], ["Ga", 0.8336, 0.5008, 0.0574], ["Ga", 0.999, 0.8306, 0.0581], ["Ga", 0.9984, 0.3332, 0.057], ["N", 0.0, 0.5, 0.072], ["N", 0.1667, 0.8333, 0.072], ["N", 0.0, 0.0, 0.072], ["N", 0.1667, 0.3333, 0.072], ["N", 0.3333, 0.6667, 0.072], ["N", 0.3333, 0.1667, 0.072], ["N", 0.5, 0.5, 0.072], ["N", 0.6667, 0.8333, 0.072], ["N", 0.5, 0.0, 0.072], ["N", 0.6667, 0.3333, 0.072], ["N", 0.8333, 0.6667, 0.072], ["N", 0.8333, 0.1667, 0.072], ["Ga", 0.0, 0.5, 0.1155], ["Ga", 0.1667, 0.8333, 0.1155], ["Ga", 0.0, 0.0, 0.1155], ["Ga", 0.1667, 0.3333, 0.1155], ["Ga", 0.3333, 0.6667, 0.1155], ["Ga", 0.3333, 0.1667, 0.1155], ["Ga", 0.5, 0.5, 0.1155], ["Ga", 0.6667, 0.8333, 0.1155], ["Ga", 0.5, 0.0, 0.1155], ["Ga", 0.6667, 0.3333, 0.1155], ["Ga", 0.8333, 0.6667, 0.1155], ["Ga", 0.8333, 0.1667, 0.1155], ["N", 0.1667, 0.6667, 0.1297], ["N", 0.3333, 1.0, 0.1297], ["N", 0.1667, 0.1667, 0.1297], ["N", 0.3333, 0.5, 0.1297], ["N", 0.5, 0.8333, 0.1297], ["N", 0.5, 0.3333, 0.1297], ["N", 0.6667, 0.6667, 0.1297], ["N", 0.8333, 1.0, 0.1297], ["N", 0.6667, 0.1667, 0.1297], ["N", 0.8333, 0.5, 0.1297], ["N", 0.0, 0.8333, 0.1297], ["N", 1.0, 0.3333, 0.1297], ["Ga", 0.1667, 0.6667, 0.1732], ["Ga", 0.3333, 1.0, 0.1732], ["Ga", 0.1667, 0.1667, 0.1732], ["Ga", 0.3333, 0.5, 0.1732], ["Ga", 0.5, 0.8333, 0.1732], ["Ga", 0.5, 0.3333, 0.1732], ["Ga", 0.6667, 0.6667, 0.1732], ["Ga", 0.8333, 1.0, 0.1732], ["Ga", 0.6667, 0.1667, 0.1732], ["Ga", 0.8333, 0.5, 0.1732], ["Ga", 0.0, 0.8333, 0.1732], ["Ga", 1.0, 0.3333, 0.1732], ["N", 0.0, 0.5, 0.1875], ["N", 0.1667, 0.8333, 0.1875], ["N", 0.0, 0.0, 0.1875], ["N", 0.1667, 0.3333, 0.1875], ["N", 0.3333, 0.6667, 0.1875], ["N", 0.3333, 0.1667, 0.1875], ["N", 0.5, 0.5, 0.1875], ["N", 0.6667, 0.8333, 0.1875], ["N", 0.5, 0.0, 0.1875], ["N", 0.6667, 0.3333, 0.1875], ["N", 0.8333, 0.6667, 0.1875], ["N", 0.8333, 0.1667, 0.1875], ["Ga", 0.0, 0.5, 0.231], ["Ga", 0.1667, 0.8333, 0.231], ["Ga", 0.0, 0.0, 0.231], ["Ga", 0.1667, 0.3333, 0.231], ["Ga", 0.3333, 0.6667, 0.231], ["Ga", 0.3333, 0.1667, 0.231], ["Ga", 0.5, 0.5, 0.231], ["Ga", 0.6667, 0.8333, 0.231], ["Ga", 0.5, 0.0, 0.231], ["Ga", 0.6667, 0.3333, 0.231], ["Ga", 0.8333, 0.6667, 0.231], ["Ga", 0.8333, 0.1667, 0.231], ["N", 0.1667, 0.6667, 0.2452], ["N", 0.3333, 1.0, 0.2452], ["N", 0.1667, 0.1667, 0.2452], ["N", 0.3333, 0.5, 0.2452], ["N", 0.5, 0.8333, 0.2452], ["N", 0.5, 0.3333, 0.2452], ["N", 0.6667, 0.6667, 0.2452], ["N", 0.8333, 1.0, 0.2452], ["N", 0.6667, 0.1667, 0.2452], ["N", 0.8333, 0.5, 0.2452], ["N", 0.0, 0.8333, 0.2452], ["N", 1.0, 0.3333, 0.2452], ["H", 0.3333, 1.0, 0.2679], ["H", 0.1667, 0.1667, 0.2679], ["H", 0.3333, 0.5, 0.2679], ["H", 0.5, 0.8333, 0.2679], ["H", 0.6667, 0.6667, 0.2679], ["H", 0.6667, 0.1667, 0.2679], ["H", 0.8333, 0.5, 0.2679], ["H", 0.0, 0.8333, 0.2679], ["H", 1.0, 0.3333, 0.2679], ["O", 0.6578, 0.395, 0.8567], ["O", 0.7435, 0.8786, 0.8465], ["O", 0.8355, 0.1708, 0.6646], ["Si", 0.3196, 0.0112, 0.9483], ["O", 0.9113, 0.2809, 0.7861], ["O", 0.223, 0.7826, 0.8211], ["O", 0.6547, 0.9965, 0.9137], ["Lu", 0.4832, 0.8118, 0.687], ["O", 0.6687, 0.9843, 0.7815], ["O", 0.5284, 0.1605, 0.785], ["O", 0.805, 0.1133, 0.9578], ["O", 0.2356, 0.6311, 0.8618], ["Lu", 0.4215, 0.4976, 0.7501], ["O", 0.0497, 0.8099, 0.8961], ["O", 0.7097, 0.3319, 0.9619], ["O", 0.1827, 0.9972, 0.7186], ["O", 0.3375, 0.6529, 0.6603], ["O", 0.1659, 0.3353, 0.667], ["O", 0.5314, 0.5101, 0.6646], ["Lu", 0.0227, 0.9456, 0.758], ["O", 0.8436, 0.9175, 0.9197], ["Lu", 0.7157, 0.2284, 0.7573], ["Lu", 0.636, 0.6606, 0.9284], ["O", 0.1279, 0.5801, 0.7453], ["O", 0.9954, 0.2723, 0.8882], ["Lu", 0.3687, 0.0044, 0.8128], ["Lu", 0.0058, 0.5139, 0.7916], ["O", 0.3886, 0.1998, 0.8316], ["O", 0.011, 0.0989, 0.7258], ["Lu", 0.6084, 0.3636, 0.8096], ["Lu", 0.0675, 0.68, 0.8622], ["O", 0.9426, 0.5, 0.836], ["Si", 0.6219, 0.5052, 0.8725], ["O", 0.2209, 0.3419, 0.8524], ["Lu", 0.3161, 0.3271, 0.9322], ["O", 0.6587, 0.3192, 0.6629], ["Lu", 0.6985, 0.6825, 0.6868], ["O", 0.5976, 0.5498, 0.7217], ["Lu", 0.3579, 0.0104, 0.6911], ["O", 0.3536, 0.6174, 0.7218], ["O", 0.6653, 0.2436, 0.8956], ["Si", 0.1029, 0.2239, 0.8743], ["Lu", 0.0467, 0.2624, 0.7569], ["O", 0.8518, 0.8512, 0.7938], ["Lu", 0.3732, 0.5549, 0.8735], ["O", 0.0414, 0.5425, 0.9597], ["Lu", 0.9153, 0.8787, 0.8766], ["O", 0.7518, 0.6376, 0.8894], ["O", 0.8539, 0.6707, 0.6638], ["Lu", 0.828, 0.342, 0.6874], ["O", 0.4517, 0.0045, 0.8557], ["O", 0.4876, 0.4995, 0.9588], ["O", 0.9743, 0.711, 0.7791], ["Lu", 0.3771, 0.1903, 0.755], ["O", 0.1902, 0.858, 0.6624], ["O", 0.5409, 0.5438, 0.8469], ["O", 0.1445, 0.3127, 0.9596], ["Lu", 0.627, 0.156, 0.9358], ["Lu", 0.2063, 0.2082, 0.8144], ["Lu", 0.0244, 0.8274, 0.6888], ["O", 0.3491, 0.177, 0.6663], ["O", 0.2544, 0.3321, 0.7751], ["Lu", 0.4688, 0.1841, 0.8757], ["O", 0.402, 0.8124, 0.7633], ["O", 0.3893, 0.0696, 0.9166], ["O", 0.273, 0.4799, 0.9141], ["O", 0.4999, 0.1635, 0.7223], ["Lu", 0.843, 0.3308, 0.8675], ["O", 0.021, 0.0898, 0.851], ["Si", 0.5715, 0.855, 0.76], ["O", 0.0181, 0.1087, 0.7867], ["Lu", 0.8304, 0.0402, 0.6982], ["O", 0.456, 0.7488, 0.8315], ["O", 0.7817, 0.4171, 0.7799], ["O", 0.451, 0.0012, 0.9641], ["O", 0.8592, 0.2256, 0.7236], ["Si", 0.7495, 0.9689, 0.9366], ["Lu", 0.1852, 0.5136, 0.6867], ["Si", 0.8924, 0.7367, 0.8063], ["O", 0.5043, 0.9848, 0.6647], ["O", 0.6278, 0.8985, 0.7255], ["Lu", 0.6253, 0.7159, 0.8162], ["O", 0.9784, 0.5205, 0.9], ["Lu", 0.5371, 0.3555, 0.695], ["O", 0.6544, 0.8352, 0.9595], ["Si", 0.2851, 0.7046, 0.739], ["O", 0.3075, 0.143, 0.9626], ["O", 0.9931, 0.9904, 0.6682], ["Si", 0.286, 0.6787, 0.8268], ["Lu", 0.8416, 0.0606, 0.8148], ["O", 0.2207, 0.0395, 0.7849], ["O", 0.8717, 0.774, 0.7241], ["O", 0.4998, 0.4232, 0.8982], ["Lu", 0.9782, 0.6672, 0.9314], ["O", 0.3396, 0.312, 0.72], ["O", 0.3001, 0.8072, 0.7117], ["Lu", 0.593, 0.9281, 0.8681], ["O", 0.2175, 0.5524, 0.8037], ["O", 0.1782, 0.8635, 0.958], ["Lu", 0.7565, 0.5649, 0.7521], ["O", 0.5418, 0.7255, 0.8954], ["O", 0.7517, 0.1327, 0.8463], ["Lu", 0.0723, 0.4157, 0.9264], ["O", 0.9644, 0.7816, 0.8384], ["O", 0.7356, 0.5995, 0.8067], ["O", 0.8175, 0.669, 0.9574], ["O", 0.0103, 0.5028, 0.6663], ["O", 0.5278, 0.4052, 0.7713], ["O", 0.5628, 0.7089, 0.7701], ["Lu", 0.1774, 0.1724, 0.6912], ["O", 0.1762, 0.1797, 0.8999], ["O", 0.6768, 0.8463, 0.6669], ["O", 0.7462, 0.413, 0.7215]]}, "structure_after_r2scan": {"lattice_angstrom": [[9.567, 5.524, 0.0], [-9.567, 5.524, 0.0], [0.0, 0.0, 44.98]], "sites_fractional": [["Ga", 0.0027, 0.5019, 0.624], ["Ga", 0.1743, 0.8378, 0.6223], ["Ga", 0.0006, 0.9975, 0.6255], ["Ga", 0.1684, 0.3335, 0.6244], ["Ga", 0.3345, 0.6641, 0.6201], ["Ga", 0.3393, 0.1689, 0.6241], ["Ga", 0.5055, 0.5016, 0.6238], ["Ga", 0.6718, 0.8366, 0.6237], ["Ga", 0.5052, 0.001, 0.6234], ["Ga", 0.6654, 0.3304, 0.6222], ["Ga", 0.839, 0.6667, 0.6223], ["Ga", 0.8359, 0.1676, 0.6238], ["N", 0.1675, 0.667, 0.6088], ["N", 0.3413, 0.005, 0.6088], ["N", 0.168, 0.1654, 0.611], ["N", 0.3359, 0.4962, 0.609], ["N", 0.5042, 0.833, 0.6091], ["N", 0.5013, 0.3345, 0.6087], ["N", 0.6721, 0.6707, 0.6094], ["N", 0.8377, 0.0013, 0.6099], ["N", 0.6698, 0.1652, 0.6087], ["N", 0.8355, 0.4984, 0.6092], ["N", 0.0048, 0.8361, 0.609], ["N", 0.0035, 0.3352, 0.6097], ["Ga", 0.1658, 0.6665, 0.5657], ["Ga", 0.3349, 0.0014, 0.566], ["Ga", 0.1667, 0.1663, 0.567], ["Ga", 0.3336, 0.4983, 0.5659], ["Ga", 0.5013, 0.8341, 0.5658], ["Ga", 0.4998, 0.3334, 0.5659], ["Ga", 0.6672, 0.6673, 0.5662], ["Ga", 0.8343, 0.0003, 0.5665], ["Ga", 0.667, 0.1663, 0.5659], ["Ga", 0.8338, 0.4997, 0.566], ["Ga", 0.0005, 0.8343, 0.5661], ["Ga", 0.0005, 0.3337, 0.5664], ["N", 0.0, 0.5, 0.5518], ["N", 0.1667, 0.8333, 0.5518], ["N", 0.0, 0.0, 0.5518], ["N", 0.1667, 0.3333, 0.5518], ["N", 0.3333, 0.6667, 0.5518], ["N", 0.3333, 0.1667, 0.5518], ["N", 0.5, 0.5, 0.5518], ["N", 0.6667, 0.8333, 0.5518], ["N", 0.5, 0.0, 0.5518], ["N", 0.6667, 0.3333, 0.5518], ["N", 0.8333, 0.6667, 0.5518], ["N", 0.8333, 0.1667, 0.5518], ["Ga", 0.0, 0.5, 0.5083], ["Ga", 0.1667, 0.8333, 0.5083], ["Ga", 0.0, 0.0, 0.5083], ["Ga", 0.1667, 0.3333, 0.5083], ["Ga", 0.3333, 0.6667, 0.5083], ["Ga", 0.3333, 0.1667, 0.5083], ["Ga", 0.5, 0.5, 0.5083], ["Ga", 0.6667, 0.8333, 0.5083], ["Ga", 0.5, 0.0, 0.5083], ["Ga", 0.6667, 0.3333, 0.5083], ["Ga", 0.8333, 0.6667, 0.5083], ["Ga", 0.8333, 0.1667, 0.5083], ["N", 0.1667, 0.6667, 0.4941], ["N", 0.3333, 1.0, 0.4941], ["N", 0.1667, 0.1667, 0.4941], ["N", 0.3333, 0.5, 0.4941], ["N", 0.5, 0.8333, 0.4941], ["N", 0.5, 0.3333, 0.4941], ["N", 0.6667, 0.6667, 0.4941], ["N", 0.8333, 1.0, 0.4941], ["N", 0.6667, 0.1667, 0.4941], ["N", 0.8333, 0.5, 0.4941], ["N", 0.0, 0.8333, 0.4941], ["N", 1.0, 0.3333, 0.4941], ["Ga", 0.1667, 0.6667, 0.4506], ["Ga", 0.3333, 1.0, 0.4506], ["Ga", 0.1667, 0.1667, 0.4506], ["Ga", 0.3333, 0.5, 0.4506], ["Ga", 0.5, 0.8333, 0.4506], ["Ga", 0.5, 0.3333, 0.4506], ["Ga", 0.6667, 0.6667, 0.4506], ["Ga", 0.8333, 1.0, 0.4506], ["Ga", 0.6667, 0.1667, 0.4506], ["Ga", 0.8333, 0.5, 0.4506], ["Ga", 0.0, 0.8333, 0.4506], ["Ga", 1.0, 0.3333, 0.4506], ["N", 0.0, 0.5, 0.4363], ["N", 0.1667, 0.8333, 0.4363], ["N", 0.0, 0.0, 0.4363], ["N", 0.1667, 0.3333, 0.4363], ["N", 0.3333, 0.6667, 0.4363], ["N", 0.3333, 0.1667, 0.4363], ["N", 0.5, 0.5, 0.4363], ["N", 0.6667, 0.8333, 0.4363], ["N", 0.5, 0.0, 0.4363], ["N", 0.6667, 0.3333, 0.4363], ["N", 0.8333, 0.6667, 0.4363], ["N", 0.8333, 0.1667, 0.4363], ["Ga", 0.0, 0.5, 0.3928], ["Ga", 0.1667, 0.8333, 0.3928], ["Ga", 0.0, 0.0, 0.3928], ["Ga", 0.1667, 0.3333, 0.3928], ["Ga", 0.3333, 0.6667, 0.3928], ["Ga", 0.3333, 0.1667, 0.3928], ["Ga", 0.5, 0.5, 0.3928], ["Ga", 0.6667, 0.8333, 0.3928], ["Ga", 0.5, 0.0, 0.3928], ["Ga", 0.6667, 0.3333, 0.3928], ["Ga", 0.8333, 0.6667, 0.3928], ["Ga", 0.8333, 0.1667, 0.3928], ["N", 0.1667, 0.6667, 0.3786], ["N", 0.3333, 1.0, 0.3786], ["N", 0.1667, 0.1667, 0.3786], ["N", 0.3333, 0.5, 0.3786], ["N", 0.5, 0.8333, 0.3786], ["N", 0.5, 0.3333, 0.3786], ["N", 0.6667, 0.6667, 0.3786], ["N", 0.8333, 1.0, 0.3786], ["N", 0.6667, 0.1667, 0.3786], ["N", 0.8333, 0.5, 0.3786], ["N", 0.0, 0.8333, 0.3786], ["N", 1.0, 0.3333, 0.3786], ["H", 0.3333, 1.0, 0.3559], ["H", 0.1667, 0.1667, 0.3559], ["H", 0.3333, 0.5, 0.3559], ["H", 0.5, 0.8333, 0.3559], ["H", 0.6667, 0.6667, 0.3559], ["H", 0.6667, 0.1667, 0.3559], ["H", 0.8333, 0.5, 0.3559], ["H", 0.0, 0.8333, 0.3559], ["H", 1.0, 0.3333, 0.3559], ["Ga", 0.9956, 0.5013, 0.9981], ["Ga", 0.1656, 0.8353, 0.9996], ["Ga", 0.9996, 0.0002, 0.0065], ["Ga", 0.1575, 0.3307, 0.9988], ["Ga", 0.3289, 0.6641, 0.0065], ["Ga", 0.3313, 0.1678, 0.0029], ["Ga", 0.4978, 0.4994, 0.9984], ["Ga", 0.6636, 0.8311, 0.9999], ["Ga", 0.4919, 0.9998, 0.0033], ["Ga", 0.6703, 0.3353, 0.9992], ["Ga", 0.8244, 0.6628, 0.9973], ["Ga", 0.8282, 0.1629, 0.998], ["N", 0.1651, 0.67, 0.0147], ["N", 0.3256, 0.9988, 0.0167], ["N", 0.1639, 0.1685, 0.0155], ["N", 0.3277, 0.4964, 0.0142], ["N", 0.4973, 0.8325, 0.0144], ["N", 0.5005, 0.3345, 0.0141], ["N", 0.6622, 0.6661, 0.0141], ["N", 0.8311, 0.9983, 0.0143], ["N", 0.6642, 0.162, 0.0147], ["N", 0.8341, 0.505, 0.0144], ["N", 0.9963, 0.8305, 0.0134], ["N", 0.9916, 0.3316, 0.0132], ["Ga", 0.1647, 0.6668, 0.0582], ["Ga", 0.3319, 0.9996, 0.0589], ["Ga", 0.1674, 0.1682, 0.0587], ["Ga", 0.3331, 0.4979, 0.0579], ["Ga", 0.5009, 0.8342, 0.0584], ["Ga", 0.5016, 0.3344, 0.0573], ["Ga", 0.6666, 0.666, 0.0571], ["Ga", 0.8319, 0.0005, 0.0581], ["Ga", 0.6675, 0.1673, 0.0576], ["Ga", 0.8336, 0.5009, 0.0571], ["Ga", 0.9989, 0.8308, 0.0577], ["Ga", 0.9983, 0.3332, 0.0567], ["N", 0.0, 0.5, 0.072], ["N", 0.1667, 0.8333, 0.072], ["N", 0.0, 0.0, 0.072], ["N", 0.1667, 0.3333, 0.072], ["N", 0.3333, 0.6667, 0.072], ["N", 0.3333, 0.1667, 0.072], ["N", 0.5, 0.5, 0.072], ["N", 0.6667, 0.8333, 0.072], ["N", 0.5, 0.0, 0.072], ["N", 0.6667, 0.3333, 0.072], ["N", 0.8333, 0.6667, 0.072], ["N", 0.8333, 0.1667, 0.072], ["Ga", 0.0, 0.5, 0.1155], ["Ga", 0.1667, 0.8333, 0.1155], ["Ga", 0.0, 0.0, 0.1155], ["Ga", 0.1667, 0.3333, 0.1155], ["Ga", 0.3333, 0.6667, 0.1155], ["Ga", 0.3333, 0.1667, 0.1155], ["Ga", 0.5, 0.5, 0.1155], ["Ga", 0.6667, 0.8333, 0.1155], ["Ga", 0.5, 0.0, 0.1155], ["Ga", 0.6667, 0.3333, 0.1155], ["Ga", 0.8333, 0.6667, 0.1155], ["Ga", 0.8333, 0.1667, 0.1155], ["N", 0.1667, 0.6667, 0.1297], ["N", 0.3333, 1.0, 0.1297], ["N", 0.1667, 0.1667, 0.1297], ["N", 0.3333, 0.5, 0.1297], ["N", 0.5, 0.8333, 0.1297], ["N", 0.5, 0.3333, 0.1297], ["N", 0.6667, 0.6667, 0.1297], ["N", 0.8333, 1.0, 0.1297], ["N", 0.6667, 0.1667, 0.1297], ["N", 0.8333, 0.5, 0.1297], ["N", 0.0, 0.8333, 0.1297], ["N", 1.0, 0.3333, 0.1297], ["Ga", 0.1667, 0.6667, 0.1732], ["Ga", 0.3333, 1.0, 0.1732], ["Ga", 0.1667, 0.1667, 0.1732], ["Ga", 0.3333, 0.5, 0.1732], ["Ga", 0.5, 0.8333, 0.1732], ["Ga", 0.5, 0.3333, 0.1732], ["Ga", 0.6667, 0.6667, 0.1732], ["Ga", 0.8333, 1.0, 0.1732], ["Ga", 0.6667, 0.1667, 0.1732], ["Ga", 0.8333, 0.5, 0.1732], ["Ga", 0.0, 0.8333, 0.1732], ["Ga", 1.0, 0.3333, 0.1732], ["N", 0.0, 0.5, 0.1875], ["N", 0.1667, 0.8333, 0.1875], ["N", 0.0, 0.0, 0.1875], ["N", 0.1667, 0.3333, 0.1875], ["N", 0.3333, 0.6667, 0.1875], ["N", 0.3333, 0.1667, 0.1875], ["N", 0.5, 0.5, 0.1875], ["N", 0.6667, 0.8333, 0.1875], ["N", 0.5, 0.0, 0.1875], ["N", 0.6667, 0.3333, 0.1875], ["N", 0.8333, 0.6667, 0.1875], ["N", 0.8333, 0.1667, 0.1875], ["Ga", 0.0, 0.5, 0.231], ["Ga", 0.1667, 0.8333, 0.231], ["Ga", 0.0, 0.0, 0.231], ["Ga", 0.1667, 0.3333, 0.231], ["Ga", 0.3333, 0.6667, 0.231], ["Ga", 0.3333, 0.1667, 0.231], ["Ga", 0.5, 0.5, 0.231], ["Ga", 0.6667, 0.8333, 0.231], ["Ga", 0.5, 0.0, 0.231], ["Ga", 0.6667, 0.3333, 0.231], ["Ga", 0.8333, 0.6667, 0.231], ["Ga", 0.8333, 0.1667, 0.231], ["N", 0.1667, 0.6667, 0.2452], ["N", 0.3333, 1.0, 0.2452], ["N", 0.1667, 0.1667, 0.2452], ["N", 0.3333, 0.5, 0.2452], ["N", 0.5, 0.8333, 0.2452], ["N", 0.5, 0.3333, 0.2452], ["N", 0.6667, 0.6667, 0.2452], ["N", 0.8333, 1.0, 0.2452], ["N", 0.6667, 0.1667, 0.2452], ["N", 0.8333, 0.5, 0.2452], ["N", 0.0, 0.8333, 0.2452], ["N", 1.0, 0.3333, 0.2452], ["H", 0.3333, 1.0, 0.2679], ["H", 0.1667, 0.1667, 0.2679], ["H", 0.3333, 0.5, 0.2679], ["H", 0.5, 0.8333, 0.2679], ["H", 0.6667, 0.6667, 0.2679], ["H", 0.6667, 0.1667, 0.2679], ["H", 0.8333, 0.5, 0.2679], ["H", 0.0, 0.8333, 0.2679], ["H", 1.0, 0.3333, 0.2679], ["O", 0.6552, 0.3946, 0.8564], ["O", 0.7426, 0.8771, 0.8468], ["O", 0.8342, 0.1691, 0.6643], ["Si", 0.3185, 0.0104, 0.948], ["O", 0.9109, 0.2752, 0.7868], ["O", 0.2197, 0.7813, 0.8208], ["O", 0.6588, 0.9994, 0.9133], ["Lu", 0.4809, 0.8072, 0.687], ["O", 0.6689, 0.9865, 0.7809], ["O", 0.5249, 0.1553, 0.7848], ["O", 0.8094, 0.1164, 0.9574], ["O", 0.2317, 0.6252, 0.8599], ["Lu", 0.4183, 0.4985, 0.7511], ["O", 0.0469, 0.8054, 0.8956], ["O", 0.7109, 0.3316, 0.9614], ["O", 0.1863, 0.0008, 0.7185], ["O", 0.3307, 0.648, 0.6605], ["O", 0.1658, 0.3343, 0.6662], ["O", 0.5378, 0.5145, 0.6636], ["Lu", 0.0234, 0.9446, 0.758], ["O", 0.8453, 0.9183, 0.9194], ["Lu", 0.7142, 0.2063, 0.7606], ["Lu", 0.6344, 0.6618, 0.9277], ["O", 0.126, 0.576, 0.7435], ["O", 0.9928, 0.2678, 0.888], ["Lu", 0.3652, 0.0021, 0.8126], ["Lu", 0.001, 0.5099, 0.7907], ["O", 0.3891, 0.2005, 0.831], ["O", 0.011, 0.1002, 0.7254], ["Lu", 0.6101, 0.3617, 0.8087], ["Lu", 0.0652, 0.6761, 0.8613], ["O", 0.9376, 0.496, 0.8351], ["Si", 0.6191, 0.5042, 0.8724], ["O", 0.2185, 0.3423, 0.852], ["Lu", 0.3166, 0.3268, 0.9317], ["O", 0.6524, 0.3115, 0.6621], ["Lu", 0.7035, 0.6854, 0.6874], ["O", 0.5905, 0.5555, 0.7219], ["Lu", 0.3628, 0.0144, 0.6913], ["O", 0.3556, 0.6207, 0.7215], ["O", 0.6609, 0.2411, 0.8951], ["Si", 0.1027, 0.2229, 0.874], ["Lu", 0.0479, 0.2618, 0.757], ["O", 0.8497, 0.8487, 0.7936], ["Lu", 0.3696, 0.5542, 0.8735], ["O", 0.0428, 0.5429, 0.9596], ["Lu", 0.9134, 0.8758, 0.876], ["O", 0.7491, 0.6383, 0.8889], ["O", 0.8589, 0.6783, 0.6628], ["Lu", 0.8225, 0.3413, 0.6876], ["O", 0.4513, 0.0054, 0.8555], ["O", 0.4862, 0.5015, 0.9587], ["O", 0.9716, 0.7071, 0.7787], ["Lu", 0.3786, 0.1899, 0.7545], ["O", 0.192, 0.8625, 0.6619], ["O", 0.5371, 0.5435, 0.8472], ["O", 0.1418, 0.3073, 0.9595], ["Lu", 0.6258, 0.1543, 0.9351], ["Lu", 0.207, 0.2067, 0.8143], ["Lu", 0.0279, 0.8289, 0.6893], ["O", 0.3478, 0.1774, 0.6657], ["O", 0.2533, 0.331, 0.7753], ["Lu", 0.4643, 0.1825, 0.8752], ["O", 0.4008, 0.8123, 0.7631], ["O", 0.3853, 0.0658, 0.9162], ["O", 0.2678, 0.476, 0.914], ["O", 0.5062, 0.1708, 0.7215], ["Lu", 0.8397, 0.3288, 0.8671], ["O", 0.0216, 0.0879, 0.8507], ["Si", 0.5696, 0.8539, 0.7601], ["O", 0.0187, 0.1056, 0.7861], ["Lu", 0.8288, 0.0396, 0.6985], ["O", 0.4552, 0.7517, 0.8304], ["O", 0.778, 0.4087, 0.777], ["O", 0.4501, 0.0002, 0.9638], ["O", 0.8518, 0.2221, 0.7237], ["Si", 0.753, 0.9713, 0.9363], ["Lu", 0.181, 0.5085, 0.6877], ["Si", 0.8899, 0.7334, 0.8059], ["O", 0.501, 0.9792, 0.6642], ["O", 0.6262, 0.8975, 0.7255], ["Lu", 0.6245, 0.7143, 0.8165], ["O", 0.9761, 0.5161, 0.8995], ["Lu", 0.5382, 0.3617, 0.6947], ["O", 0.6568, 0.838, 0.9593], ["Si", 0.2836, 0.7048, 0.7386], ["O", 0.3086, 0.1436, 0.9623], ["O", 0.9945, 0.9915, 0.6677], ["Si", 0.2848, 0.6782, 0.8254], ["Lu", 0.8447, 0.0581, 0.8151], ["O", 0.2211, 0.0381, 0.7843], ["O", 0.8721, 0.7784, 0.724], ["O", 0.4987, 0.4241, 0.8985], ["Lu", 0.9758, 0.6643, 0.9307], ["O", 0.3393, 0.3149, 0.7198], ["O", 0.2993, 0.8095, 0.7117], ["Lu", 0.5924, 0.9293, 0.8677], ["O", 0.2174, 0.5567, 0.8011], ["O", 0.1768, 0.8633, 0.9578], ["Lu", 0.7524, 0.5655, 0.7512], ["O", 0.5375, 0.7264, 0.8957], ["O", 0.751, 0.1317, 0.8456], ["Lu", 0.0667, 0.4092, 0.9263], ["O", 0.9628, 0.7792, 0.8379], ["O", 0.7337, 0.5956, 0.8064], ["O", 0.8171, 0.6708, 0.9572], ["O", 0.008, 0.497, 0.6658], ["O", 0.5276, 0.4045, 0.7707], ["O", 0.563, 0.7098, 0.7705], ["Lu", 0.1781, 0.1736, 0.6914], ["O", 0.1803, 0.1812, 0.8991], ["O", 0.6755, 0.8444, 0.6665], ["O", 0.751, 0.4431, 0.7157]]}, "definitions": "The barrier for holes is the channel's valence edge less the insulator's, and that for electrons is the insulator's conduction edge less the channel's. By our own rule, the glass's valence edge passes over one filled level for every 20 anions, which in oxides usually puts it 0.2 to 0.7 eV under the highest, and with nitrogen can put it further. Its conduction edge passes over up to as many empty levels that are spread over fewer than ten atoms.", "run_times": ["r²SCAN and HSE06 on the channel's crystal (4 atoms): 11 s on 16 vCPUs (Intel Xeon).", "melt, quench and vibrations of the glass with PET-MAD, 6 runs (104 atoms): 1,004 to 2,505 s each on 4 vCPUs (AMD EPYC, Intel Xeon).", "r²SCAN relaxation of the glass in the DFT code, 6 runs (104 atoms): 158 to 762 s each on 16 vCPUs (AMD EPYC, Intel Xeon).", "levels of the glass in the DFT code, once with HSE06 and twice with dielectric-dependent PBE0, 6 runs (104 atoms): 435 to 1,070 s each on 16 vCPUs (AMD EPYC, Intel Xeon).", "melt and quench of the insulator on the channel with PET-MAD, 10 runs (281 atoms): 891 to 1,695 s each on 16 vCPUs (AMD EPYC, Intel Xeon).", "r²SCAN relaxation of the stack in the DFT code, 10 runs (371 atoms): 471 to 1,704 s each on 16 vCPUs (Intel Xeon)."]}